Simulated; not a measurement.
{"formula": "BaSi7N10", "space_group": "Pc", "property": "point defect", "of": {"defect": "interstitial N"}, "method": {"name": "HSE06 supercell at one k-point, with the atoms held where r²SCAN left them after a search in PBEsol, and corrected for its size", "program": "VASP 6.6.1, with our DFT code for the band gap and the permittivities, and pydefect 0.10.1 for the correction", "known_error": "This sort of defect wasn't checked systematically, but donors' levels deeper than 0.1 eV were 0.3 eV from measured ones on average, and anion vacancies' 0.5 eV."}, "notes": ["Charges from +3 to −3 were calculated, in a supercell of 72 atoms whose images lie 9.6 Å apart. There, at one mean-value k-point, away from Γ, VASP relaxed 25 defect structures with PBEsol, and then, with r²SCAN, the best at each charge that the defect held. A relaxation stops, often at its first step in the second functional, once it is predicted to gain under 4 meV more in the first or 8 meV in the second, and that gain is counted. One that runs out of steps may have up to 50 meV left. The size correction (after Kumagai and Oba) uses a static permittivity of 10.6 to 13.8 by axis.", "Each charge's spin was chosen at a k-point that splits degenerate levels, and in PBEsol unless another came close there, so a higher one may be the true one. Only its likeliest places were calculated, so a lower one may have been missed. Only the nearest neighbours are listed, so longer bonds may be left out.", "The remaining notes are on the crystal's structure and ground state.", "The gap in r²SCAN is typically 20 to 30% too narrow, by our tests."], "caution": "Some of these results are doubtful; see the notes after them.", "structure": {"cell": {"a": 6.873, "b": 6.718, "c": 9.626, "beta": 106.22}, "sites": [["Ba", "2a", 0.0003, 0.0947, 0.0009], ["Si", "2a", 0.1103, 0.3759, 0.3648], ["Si", "2a", 0.2932, 0.3655, 0.6798], ["Si", "2a", 0.4202, 0.0269, 0.3442], ["Si", "2a", 0.476, 0.3713, 0.9851], ["Si", "2a", 0.603, 0.0276, 0.6563], ["Si", "2a", 0.6635, 0.3814, 0.2888], ["Si", "2a", 0.8508, 0.3939, 0.5996], ["N", "2a", 0.0718, 0.3885, 0.5407], ["N", "2a", 0.2154, 0.159, 0.3417], ["N", "2a", 0.2559, 0.4156, 0.8487], ["N", "2a", 0.3913, 0.1324, 0.6963], ["N", "2a", 0.4616, 0.4629, 0.1487], ["N", "2a", 0.5137, 0.1171, 0.0003], ["N", "2a", 0.6379, 0.1307, 0.307], ["N", "2a", 0.6744, 0.4996, 0.9486], ["N", "2a", 0.8009, 0.1678, 0.6546], ["N", "2a", 0.881, 0.4223, 0.2352]], "relaxed_in": "r²SCAN", "starting_structure": "a calculated one from the Materials Project"}, "values": {"host_band_gap_eV": 5.27, "stable_charges": [2, 1, 0, -1, -3], "transition_levels": [{"charges": "+2/+1", "above_valence_band_eV": 0.58, "below_conduction_band_eV": 4.7}, {"charges": "+1/0", "above_valence_band_eV": 1.57, "below_conduction_band_eV": 3.7}, {"charges": "0/-1", "above_valence_band_eV": 2.97, "below_conduction_band_eV": 2.3}, {"charges": "-1/-3", "above_valence_band_eV": 3.62, "below_conduction_band_eV": 1.65}]}, "ground_state": {"method": "r²SCAN", "program": "our DFT code", "energy_above_hull_meV_per_atom": 0, "magnetic_order": "none"}, "notes_on_the_results": {"notes": ["VASP then ran HSE06 on seven of the defect's structures and on the perfect cell, with the atoms held. Those are the states that were stable in r²SCAN or might become so, and the hybrid hasn't tested any other charge. The valence-band top is the perfect cell's highest level, moved by r²SCAN's step from its k-point to the true top, and the gap of 5.3 eV is HSE06's by our DFT code.", "As the Fermi level rises through the gap, the defect's charge goes from +2 to +1, then 0, then −1, then −3. (+2/+1) lies 0.58 eV above the valence-band top and 4.70 eV below the conduction-band bottom. (+1/0) lies 1.57 eV above the valence-band top and 3.70 eV below the conduction-band bottom. (0/−1) lies 2.97 eV above the valence-band top and 2.30 eV below the conduction-band bottom. (−1/−3) lies 3.62 eV above the valence-band top and 1.65 eV below the conduction-band bottom. It takes more than one electron at once (negative U), and there the charge −2 lies 0.31 eV higher.", "Counting from the valence-band top, the study from r²SCAN's energies, in the same gap, has (+2/+1) at 0.63 eV; (+1/0) at 1.62 eV; (0/−1) at 3.06 eV; (−1/−3) at 3.60 eV.", "At a charge of −3, it has 3 Si at 1.77 to 1.90 Å, and one Si atom has moved 0.9 Å towards it. At a charge of −1, it has 1 N at 1.53 Å and 1 Si at 1.65 Å, and one N atom has moved 0.9 Å away from it. At a charge of 0, with one unpaired electron and 88% of the atoms' spin on two N, it has 1 N at 1.43 Å. At a charge of +1, with two unpaired electrons and 71% of the atoms' spin on one N, it has 1 N at 1.33 Å. At a charge of +2, with one unpaired electron and 75% of the atoms' spin on one N, it has 1 N at 1.21 Å.", "At a charge of +3, HSE06 leaves a force of 2.4 eV/Å, net of any in the perfect cell, on an atom of a localised state that misses being stable by 0.27 eV, so that state might gain up to some tenths of an eV by relaxing.", "HSE06 often makes so wide a gap too narrow, by a few tenths of an eV or, in the widest, by over 2 eV, so levels may lie further from one edge or both than is given, and one just inside the true gap may be missed."]}, "run_times": {"this_property": ["Our DFT code, r²SCAN single point (36 atoms, 24 k-points): 26 s on 4 vCPUs (AMD EPYC).", "Our DFT code, HSE06 single point with band energies (36 atoms, 12 k-points, bands at 1 k-point): 98 s on 16 vCPUs (AMD EPYC).", "Our DFT code, r²SCAN single point with band energies (36 atoms, 48 k-points, bands at 4 k-points): 15 s on 16 vCPUs (AMD EPYC).", "Our DFT code, r²SCAN DFPT Γ-point phonons, permittivity and Born charges with their ground state (36 atoms, 24 k-points, further k-points of its own for the field's response): 1.8 min on 16 vCPUs (AMD EPYC).", "pydefect, finite-size charge corrections, 35 runs: 2 to 3 s each on 4 vCPUs, summing to 96 s.", "Its runs, timed or not, include those on the perfect crystal, and the semilocal search for the defect's structures."]}}